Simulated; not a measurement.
{"property": "adsorption energy", "adsorbate": "SiMeCl3", "adsorbate_name": "trichloro(methyl)silane", "adsorbate_formula": "CH3Cl3Si", "surface": "α-quartz SiO₂(0001) with 9.7 geminal silanols per nm²", "series": ["Adsorption of the methylchlorosilanes on α-quartz SiO₂(0001) with 9.7 geminal silanols per nm², changing the number of Cl", "Adsorption of SiMeCl3 on hydroxylated SiO₂, changing its form and face"], "definition": "The energy of the slab with one adsorbate, less those of the relaxed clean slab and the free adsorbate, so that a negative one means binding. It has no zero-point, thermal or spin–orbit term.", "method": "Plane-wave PAW DFT, with a dipole correction and Gaussian smearing of 0.01 eV, extrapolated to none. r²SCAN+rVV10 relaxed the slabs at a cutoff of 570 eV with the Γ point. rev-vdW-DF2, RPBE-D3, HSE06-D3 and ωB97M-V are self-consistent single points on those structures, at 510 eV (570 for ωB97M-V). D3 is the dftd3 library's, with zero damping for RPBE and Becke–Johnson damping for HSE06. The free adsorbate is in a box, at Γ. The DFT code's cutoffs are the middle of a smooth edge, and its single points have its search for lower electronic states. The slab's runs have no spin, and that with the adsorbate was tested for a magnetic state.", "slab": "The slab was cut from the bulk crystal, with five planes of Si. Its lowest layers are held at the bulk's places, and their cut bonds are capped with OH. Its top was annealed with the learned potential PET-MAD-S 1.6, and r²SCAN+rVV10 then chose among several forms. Its cell has 35 Si, 84 O and 28 H, and one adsorbate on one side, which is 0.70 per nm².", "search": "The learned potential PET-MAD with D3 and another learned potential proposed poses from 240 starts and 48 further moves. DFT took a few steps in 10 trials, and went on to relax 4. The search was for the whole molecule, and didn't look for its reactions, whose products may lie much lower. Starts were put in contact, so a barrier may lie between the gas and a structure here.", "known_errors": "Against 14 measured energies of small molecules on hydroxylated silica, r²SCAN+rVV10 failed our check. It missed them by 0.51 eV on average (95% of their mean), mostly binding too strongly, and changes between like cases by 0.30 eV (326%). The other methods' errors in the energies were 83% in rev-vdW-DF2, 78% in RPBE-D3, 101% in HSE06-D3 and 93% in ωB97M-V. All but one of those cases set a powder against the best site of a small patch of glass, which has deep hollows and strained Si. They leave out additions across a Si–O bond, by a rule made after the first results. On quartz, the one crystal, r²SCAN+rVV10's error was 5%. None of those adsorbates had Cl or Si. In 76 adsorptions of molecules on silicon and, less often, its oxide and nitride, mostly weak ones, the mean differences from our values corrected to CCSD(T) were 8% (0.05 eV) for r²SCAN+rVV10, 10% for rev-vdW-DF2, 12% for ωB97M-V, 15% for RPBE-D3 and 17% for HSE06-D3. In 70 random cases, two searches that were at least as thorough as this one differed by over 0.05 eV in five (by up to 1.2 eV, or about 50%), and in a sixth only one of them found a minimum with the molecule whole. So a lower structure is missed in a few per cent or more. In 25 cases, 1.3 to 2 times the area moved the energy by 0.02 eV on average (1%), and 0.19 at most. In 27 cases on nine crystalline faces, a slab half as thick again moved it by 0.01 eV on average (1%) and 0.08 at most, but on rutile TiO₂(110) the thickness moved it by up to 0.3 eV (12%).", "adsorption_energy_eV": {"r²SCAN+rVV10": -0.38, "rev-vdW-DF2": -0.31, "RPBE-D3": -0.33, "HSE06-D3": -0.41, "ωB97M-V": -0.41}, "agreement": "The 5 functionals agree on the sign. They span 0.10 eV, or 26% of r²SCAN+rVV10's value.", "in_r²SCAN+rVV10": {"geometry": {"about": "A bond here is a distance within 0.4 Å of the sum of two covalent radii, or 0.3 Å with H.", "binding": "No atom of it is within bonding distance of the surface, and it has no ordinary hydrogen bond.", "pair_that_comes_nearest_to_a_bond_ang": {"adsorbate Cl to surface Si": 3.76}, "height_of_its_lowest_Cl_over_the_outermost_O_ang": 2.12, "its_most_changed_bonds_free_and_adsorbed_ang": {"Si–Cl": [[2.039, 2.05], [2.04, 2.042], [2.04, 2.04]], "Si–C": [[1.838, 1.836]], "C–H": [[1.091, 1.09], [1.091, 1.091], [1.091, 1.091]]}, "largest_move_in_the_slab_but_for_H_ang": {"O": 0.05}, "shortest_distance_to_its_periodic_images_ang": 8.81}, "parts_of_the_energy_eV": {"straining_the_slab": 0.01, "straining_the_adsorbate": 0.0, "joining_the_two_in_those_shapes": -0.39}, "rVV10's_term_within_the_whole_eV": -0.25, "bader_charges_e": {"net_on_the_adsorbate's_atoms": 0.01}, "dipole_of_the_free_adsorbate_debye": 1.95, "shift_of_the_vacuum_level_on_adsorption_eV": 0.01, "structure": {"about": "In Å, from the slab's nearest atom, with z along the outward normal.", "cell_ang": [[12.878, 0.0, 0.0], [-6.439, 11.153, 0.0], [0.0, 0.0, 30.0]], "adsorbate": ["Si 1.05 0.31 3.28", "C 0.38 -1.40 3.12", "H 0.00 -1.56 2.11", "H -0.42 -1.54 3.84", "H 1.17 -2.12 3.32", "Cl 2.64 0.61 2.01", "Cl 1.73 0.63 5.17", "Cl -0.38 1.72 2.88"], "nearest_atoms_of_the_slab": ["O 0.00 0.00 0.00", "H -0.96 -0.17 -0.06", "H 1.27 -3.01 -0.11", "O 1.68 -2.13 -0.27", "H 0.37 1.81 -0.06", "H 2.78 3.02 0.05", "H 4.97 0.20 -0.08", "H 3.69 -1.74 0.04", "Si 0.95 -0.88 -1.00", "O 3.73 3.24 0.01", "O 0.79 2.65 -0.30", "O 4.64 -1.56 0.03", "O 2.20 0.02 -1.48", "O 5.38 1.07 -0.26", "O -2.90 -0.53 -0.28"]}}, "orbital_levels_from_the_vacuum_eV": {"about": "A thin slab's edges differ from a thick crystal's, and may be those of either face. An empty level within 1.2 eV of the vacuum is left out.", "r²SCAN+rVV10": {"clean_slab_over_the_whole_zone": {"highest_filled": -8.37, "lowest_empty": -1.91}, "free_adsorbate": {"highest_filled": -8.11}, "with_the_adsorbate_on_the_mesh": {"highest_filled": -8.21, "lowest_empty": -1.92, "shares_of_those_on_the_adsorbate": [0.93, 0.02]}}, "HSE06": {"clean_slab_over_the_whole_zone": {"highest_filled": -9.29, "lowest_empty": -1.64}, "free_adsorbate": {"highest_filled": -8.78}, "with_the_adsorbate_on_the_mesh": {"highest_filled": -8.87, "lowest_empty": -1.67, "shares_of_those_on_the_adsorbate": [0.97, 0.03]}}}, "runs_below": "They are those on the slab with its adsorbate, and any that ran out of memory. The references' had like inputs, and are left out with their warnings. The first steps were stopped after six on purpose, which the DFT code can call a failure.", "run_times": ["relaxations with a learned potential, and not DFT (155 atoms): 39 s on one shared H100.", "search for poses with the learned potential PET-MAD-S 1.6.0 and D3 (155 atoms): 1,365 s on 16 vCPUs (Intel Xeon).", "r²SCAN+rVV10 first steps from several poses in the DFT code, 3 runs (155 atoms): 225 to 280 s each on 8 vCPUs (AMD EPYC, Intel Xeon).", "r²SCAN+rVV10 relaxation, 4 runs (155 atoms): 30 to 218 s each on 8 vCPUs (AMD EPYC).", "r²SCAN+rVV10 single point, 2 runs (155 atoms): 91 to 144 s each on 8 vCPUs (AMD EPYC).", "rev-vdW-DF2 and RPBE single points (155 atoms): 35 s on 8 vCPUs (AMD EPYC).", "HSE06 single point (155 atoms): 275 s on 8 vCPUs (AMD EPYC).", "run in the DFT code that needed more memory: 1,044 s on 8 vCPUs (Intel Xeon).", "ωB97M-V single point (155 atoms): 352 s on 16 vCPUs (AMD EPYC)."]}